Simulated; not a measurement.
{"formula": "Rb4CoSi2O7", "space_group": "P-1", "property": "magnetic ordering temperature, exchange couplings and magnons", "method": {"name": "r²SCAN+U (U = 2.3 eV on Co) fit to collinear orders' energies, with a classical Monte Carlo", "program": "The DFT code and UppASD 6.0.2", "known_error": "On oxides and fluorides with a U it was mostly too low, and came within a quarter of the measured ordering temperature for 7 of 9 in our first test but only 1 of 11 in a second, where it gave 0.1 to 2 times the measured one, and it was far too high for a ferromagnetic iodide."}, "notes": ["These values belong to the calculated collinear order, which may well not be the real one, and another order would have others.", "The couplings are from the energies of collinear orders, with the relaxed crystal held. 14 runs were made, in cells of up to 28 atoms. The k-meshes have 18 to 27 points.", "The model leaves out anisotropy, which can hold a collinear order against a small gain.", "The Curie–Weiss temperature is much rougher than an ordering temperature, and can have the wrong sign where couplings compete.", "A coupling's neighbours are the number of such pairs that an atom of its first site has, on average.", "With the same couplings, quantum spins S would have mean-field and Curie–Weiss temperatures (S + 1)/S times as large as these classical ones.", "With a U the couplings and magnons may still be too strong. Classical spins order too low, which can hide that in the temperature.", "The remaining notes are on the crystal's structure and ground state.", "In our tests on oxides, the gap in r²SCAN with a U missed measured ones by 0.5 eV on average, and was about as often too wide as too narrow.", "r²SCAN+U can choose the wrong magnetic order, or give one to a crystal that really has none."], "caution": "Some of these results are doubtful; see the notes after them.", "values": {"curie_temperature_K": null, "mean_field_temperature_K": null, "curie_weiss_temperature_K": -0.91, "model_keeps_the_order": false, "magnon_bandwidth_meV": null, "mean_spins_with_what_they_induce_μB": {"Co": 3.0}, "chief_couplings": [{"pair": "Co–Co", "distance_Å": 6.34, "neighbours": 2, "J_meV": 0.0}, {"pair": "Co–Co", "distance_Å": 7.07, "neighbours": 2, "J_meV": 0.0}, {"pair": "Co–Co", "distance_Å": 7.14, "neighbours": 2, "J_meV": 0.0}, {"pair": "Co–Co", "distance_Å": 7.54, "neighbours": 2, "J_meV": -0.04}, {"pair": "Co–Co", "distance_Å": 7.75, "neighbours": 2, "J_meV": -0.07}, {"pair": "Co–Co", "distance_Å": 7.97, "neighbours": 2, "J_meV": 0.0}, {"pair": "Co–Co", "distance_Å": 8.62, "neighbours": 2, "J_meV": 0.0}]}, "structure": {"cell": {"a": 6.336, "b": 7.066, "c": 7.141, "alpha": 113.85, "beta": 100.72, "gamma": 107.23}, "sites": [["Rb", "2i", 0.1824, 0.4273, 0.7806], ["Rb", "2i", 0.4238, 0.9543, 0.7179], ["Co", "1a", 0, 0, 0], ["Si", "2i", 0.2847, 0.4222, 0.2766], ["O", "1h", 0.5, 0.5, 0.5], ["O", "2i", 0.032, 0.2643, 0.2733], ["O", "2i", 0.2933, 0.6433, 0.2613], ["O", "2i", 0.3171, 0.232, 0.0673]], "relaxed_in": "r²SCAN+U (U = 2.3 eV on Co)", "starting_structure": "a calculated one from the Open Quantum Materials Database"}, "ground_state": {"method": "r²SCAN+U", "program": "dft", "energy_above_hull_meV_per_atom": 26, "magnetic_order": "ferromagnetic", "kind_of_order_is_decided_in_this_method": false}, "notes_on_the_results": {"notes": ["They are fitted to E = −Σ J e·e over pairs of unit vectors, so a positive J favours parallel spins. There are 7 couplings, out to 8.6 Å, which take in those of longer bonds. They have as many terms as there are energies, so nothing tests the fit. One of the orders lies 0.23 meV per spin below the calculated order.", "All of one atom's couplings add up to: Co −0.24 meV.", "Cooled in UppASD, the model ends in another collinear order, 0.23 meV per spin below this order. In that state the Co–Co pairs at 7.54 Å that are parallel in this order have a mean cosine of −1.00, and the Co–Co pairs at 7.75 Å that are parallel in this order have a mean cosine of −1.00.", "In a classical Monte Carlo (UppASD) the cooled state orders at 0.42 K, against 0.85 K in mean field. Since that state isn't the collinear order that was calculated, neither of its temperatures is given as a value. In one direction the order has next to no stiffness, so the Monte Carlo's figure depends much on the shape of the sample that was simulated, and isn't given as a value.", "The remaining notes are on the crystal's structure and ground state.", "The magnetic order is undecided, since the lowest states are too close to rank with confidence.", "The gap depends on the order: in r²SCAN+U and on the same k-points, another state, with opposed spins and no net moment, has a gap that is 0.08 eV wider."]}, "run_times": {"this_property": ["r²SCAN+U single point, 14 runs (28 atoms, spin-polarised): from 12 s (3×3×3 k-mesh) to 24 s (24 k-points) on 16 vCPUs (Intel Xeon), summing to 4.1 min.", "UppASD, classical Heisenberg Monte Carlo temperature scan with the model's ground state (1 spin and 7 couplings per cell, supercells of some thousands of spins): 36 s on 16 vCPUs (AMD EPYC).", "Together these used 75 vCPU-minutes."]}}